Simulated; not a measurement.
{"material": "KAu4In6", "space_group": "P-6m2 (187)", "method": "Plane-wave PAW DFT in our DFT code, on a perfect, fully ordered crystal, which may really be disordered, or stable only at another pressure or temperature. The main method, r²SCAN, relaxed it at 0 K within its space group, and searched its primitive cell for a lower electronic or magnetic state. Its Fermi surface is in r²SCAN, PBEsol, LAK (the meta-GGA of Lebeda, Aschebrock and Kümmel), HSE06 and r²SCAN with spin–orbit coupling, all from that structure and any moments, with no further search. Spin–orbit coupling is left out unless it's named. The interpolated bands were cut into sheets at a row of energies, for a thermal mean at 295 K, and Chambers's formula was summed over the electrons' semiclassical orbits on them, without magnetic breakdown. Except in any section on phonons, the scattering isn't calculated. Every state is assumed to have either the same mean free path λ or the same relaxation time, whose size then cancels from the weak-field Hall coefficient. In r²SCAN, PBEsol, LAK, HSE06 and r²SCAN with spin–orbit coupling the sheets are the program's coarser ones, since the run with the usual ones failed. The Hall tensors for assumed scattering in r²SCAN, PBEsol, LAK, HSE06 and r²SCAN with spin–orbit coupling, at 295 K, and any bands' parts of them, come instead from further runs, in which our own code summed the weak-field limit of Chambers's formula over the sheets' triangles, with no orbits. Those sheets were cut at the usual accuracy, though in PBEsol, HSE06 and r²SCAN with spin–orbit coupling without the program's optional refinement.", "definitions": "The Hall tensor R is that of E = (R B) × J, and is negative for electrons. Its mean is a third of its trace. The Hall density is 1/|eR|, from that mean, and counts the carriers only for a single round pocket. ρλ is the resistivity times an equal path, and its mean is that of the mean conductivity. The Hall mobility is the size of the mean R over the mean resistivity, so in an anisotropic metal it mixes directions. It's left out where the anisotropy is extreme, or puts it above the mobility for every choice of axes. The ballistic conductance is per area of the named plane. x lies along a, y in the plane of a and b, and z at right angles to both.", "tests": "Our tests, as shares of a Hall tensor's largest component (or of 0.5e-10 m³/C, if that is more), for assumed scattering: in the main method, finer meshes and sheets moved about 4,000 metals' tensors at 0 K by a median 0.3%, about one in 100 by over 10%, and the worst by 56%. Our own sum over the triangles stands in for the orbits where the usual sheets failed, where ρλ differs over tenfold between directions, or where the tensors at 0 and 295 K lie very far apart. In PBEsol, VASP with BoltzTraP2 repeated 131 cells of up to 8 atoms within a median 2.5% for equal paths and 5% for equal times, though a tenth were over about 20% off, and the worst 73%. The finer settings moved the mean transverse magnetoresistance at 100 T nm by a median 0.3% of itself and up to 20%, where it's over 0.001%. HSE06's k-mesh is twice as coarse as the others', and neither it nor the phonons' meshes were tested.", "lab_check": "Our Hall coefficients missed their lab check, which was fixed beforehand for equal paths. In 15 nonmagnetic compounds at room temperature, two of them silicides and none an aluminide, the main method's differed from the measured ones by a median 59%, with one sign wrong, and 5 of 14 elements' signs were wrong too. For equal times the compounds' differed by 57%, with no sign wrong. With the phonons' own scattering they differed by 39%, with no sign wrong, in the 14 that gave a value. Most of the measurements are of films or were read off figures, and three doubtful ones were left out. Other studies of three of our worst misses, which we looked for only afterwards, differ from those used by up to tenfold and lie nearer to ours, so these figures may overstate our errors up to twofold.", "with_the_phonons'_scattering": "Its phonons weren't calculated, so its stability is unchecked too.", "Hall_coefficient_at_295_K_for_assumed_scattering_1e-10_m3_C": {"r²SCAN": {"equal_mean_free_paths": {"field along a": 1.86, "field along c": 8.15, "mean": 3.96}, "equal_relaxation_times": {"field along a": 1.96, "field along c": 7.09, "mean": 3.67}}, "PBEsol": {"equal_mean_free_paths": {"field along a": 1.14, "field along c": 8.79, "mean": 3.69}, "equal_relaxation_times": {"field along a": 1.23, "field along c": 7.61, "mean": 3.36}}, "LAK": {"equal_mean_free_paths": {"field along a": 1.74, "field along c": 6.34, "mean": 3.27}, "equal_relaxation_times": {"field along a": 2.78, "field along c": 5.7, "mean": 3.75}}, "HSE06": {"equal_mean_free_paths": {"field along a": 1.81, "field along c": 9.62, "mean": 4.41}, "equal_relaxation_times": {"field along a": 1.57, "field along c": 7.59, "mean": 3.58}}, "r²SCAN with spin–orbit coupling": {"equal_mean_free_paths": {"field along a": 1.2, "field along c": 8.36, "mean": 3.58}, "equal_relaxation_times": {"field along a": 1.61, "field along c": 7.36, "mean": 3.53}}}, "its_mean_for_equal_paths": {"sign": "All 5 methods with a value have it positive, though they share that assumption.", "range_across_methods_1e-10_m3_C": 1.14, "as_percent_of_their_mean_size": 30.0}, "from_that_mean": {"r²SCAN": {"sign": "as of holes", "Hall_density_1e22_per_cm3": 1.58, "Hall_density_per_atom": 0.367, "Hall_mobility_for_each_nm_of_path_cm2_V_s": 2.22}, "PBEsol": {"sign": "as of holes", "Hall_density_1e22_per_cm3": 1.69, "Hall_density_per_atom": 0.394, "Hall_mobility_for_each_nm_of_path_cm2_V_s": 2.09}, "LAK": {"sign": "as of holes", "Hall_density_1e22_per_cm3": 1.91, "Hall_density_per_atom": 0.444, "Hall_mobility_for_each_nm_of_path_cm2_V_s": 1.8}, "HSE06": {"sign": "as of holes", "Hall_density_1e22_per_cm3": 1.42, "Hall_density_per_atom": 0.33, "Hall_mobility_for_each_nm_of_path_cm2_V_s": 2.5}, "r²SCAN with spin–orbit coupling": {"sign": "as of holes", "Hall_density_1e22_per_cm3": 1.74, "Hall_density_per_atom": 0.405, "Hall_mobility_for_each_nm_of_path_cm2_V_s": 1.89}}, "by_band_in_r²SCAN_for_equal_paths": {"about": "The bands near the Fermi level, upwards in energy, but for those with next to no part. Two that a screw axis sticks together on a face of the zone count as one.", "bands": [{"percent_of_the_conductivity": 4.1, "part_of_the_mean_Hall_coefficient_1e-10_m3_C": 0.897}, {"percent_of_the_conductivity": 7.8, "part_of_the_mean_Hall_coefficient_1e-10_m3_C": 1.21}, {"percent_of_the_conductivity": 34.5, "part_of_the_mean_Hall_coefficient_1e-10_m3_C": 3.28}, {"percent_of_the_conductivity": 27.6, "part_of_the_mean_Hall_coefficient_1e-10_m3_C": 1.81}, {"percent_of_the_conductivity": 25.3, "part_of_the_mean_Hall_coefficient_1e-10_m3_C": -1.97}, {"percent_of_the_conductivity": 0.7, "part_of_the_mean_Hall_coefficient_1e-10_m3_C": -1.27}]}, "magnetoresistance": {"about": "The rise of the resistivity in a field, in % and to no finer than 0.001, for equal paths. It depends only on the field times the path. A mean is over fields and currents along x, y and z. These values have no lab check.", "transverse_mean": {"r²SCAN": {"100 T nm": 4.0, "1000 T nm": 83.0}, "PBEsol": {"100 T nm": 4.2, "1000 T nm": 85.0}, "LAK": {"100 T nm": 3.8, "1000 T nm": 81.0}, "HSE06": {"100 T nm": 4.1, "1000 T nm": 84.0}, "r²SCAN with spin–orbit coupling": {"100 T nm": 4.1, "1000 T nm": 82.0}}, "longitudinal_mean": {"r²SCAN": {"100 T nm": 1.5, "1000 T nm": 23.0}, "PBEsol": {"100 T nm": 1.6, "1000 T nm": 23.0}, "LAK": {"100 T nm": 1.4, "1000 T nm": 23.0}, "HSE06": {"100 T nm": 1.5, "1000 T nm": 23.0}, "r²SCAN with spin–orbit coupling": {"100 T nm": 1.7, "1000 T nm": 25.0}}, "in_r²SCAN_at_100_T_nm": {"field along x": {"current along x": 2.0, "current along y": 4.9, "current along z": 3.1}, "field along y": {"current along x": 4.9, "current along y": 1.9, "current along z": 3.1}, "field along z": {"current along x": 3.9, "current along y": 3.9, "current along z": 0.5}}}, "Fermi_surface": {"r²SCAN": {"rho_lambda_1e-16_ohm_m2": {"along a": 21.6, "along c": 13.3, "mean": 17.8}, "mean_speed_1e5_m_s": 9.42, "ballistic_conductance_1e15_S_m2": {"(0001)": 0.493, "(10-10)": 0.365, "(11-20)": 0.369, "(10-11)": 0.473}}, "PBEsol": {"rho_lambda_1e-16_ohm_m2": {"along a": 21.3, "along c": 13.2, "mean": 17.7}, "mean_speed_1e5_m_s": 9.0, "ballistic_conductance_1e15_S_m2": {"(0001)": 0.494, "(10-10)": 0.369, "(11-20)": 0.373, "(10-11)": 0.477}}, "LAK": {"rho_lambda_1e-16_ohm_m2": {"along a": 21.8, "along c": 13.7, "mean": 18.2}, "mean_speed_1e5_m_s": 9.51, "ballistic_conductance_1e15_S_m2": {"(0001)": 0.481, "(10-10)": 0.359, "(11-20)": 0.365, "(10-11)": 0.462}}, "HSE06": {"rho_lambda_1e-16_ohm_m2": {"along a": 21.6, "along c": 12.9, "mean": 17.7}, "mean_speed_1e5_m_s": 10.5, "ballistic_conductance_1e15_S_m2": {"(0001)": 0.502, "(10-10)": 0.365, "(11-20)": 0.37, "(10-11)": 0.481}}, "r²SCAN with spin–orbit coupling": {"rho_lambda_1e-16_ohm_m2": {"along a": 23.3, "along c": 13.9, "mean": 19.0}, "mean_speed_1e5_m_s": 8.95, "ballistic_conductance_1e15_S_m2": {"(0001)": 0.471, "(10-10)": 0.34, "(11-20)": 0.344, "(10-11)": 0.447}}}, "at_0_K": {"Hall_coefficient_1e-10_m3_C": {"r²SCAN": {"equal_mean_free_paths": {"field along a": 3.99, "field along c": 7.27, "mean": 5.08}, "equal_relaxation_times": {"field along a": 2.11, "field along c": 6.04, "mean": 3.42}}}, "largest_change_of_a_component_with_finer_meshes_and_sheets_in_r²SCAN": {"equal_mean_free_paths": {"1e-10_m3_C": 0.018, "percent_of_the_largest_component": 0.3}, "equal_relaxation_times": {"1e-10_m3_C": 0.003, "percent_of_the_largest_component": 0.0}}}, "copper_calculated_likewise": {"Hall_coefficient_at_295_K_1e-10_m3_C": {"with_the_phonons'_scattering": {"r²SCAN": -0.399, "PBEsol": -0.389, "RPBE": -0.477}, "equal_mean_free_paths": {"r²SCAN": -0.357, "PBEsol": -0.358, "LAK": -0.35, "HSE06": -0.375}, "equal_relaxation_times": {"r²SCAN": -0.452, "PBEsol": -0.453, "LAK": -0.444, "HSE06": -0.472}}, "transverse_magnetoresistance_at_100_T_nm_percent": {"r²SCAN": 0.027, "PBEsol": 0.027, "LAK": 0.027, "HSE06": 0.028}}, "structure_in_r²SCAN": {"conventional_cell": {"lengths_A": [8.1477, 8.1477, 4.4545], "angles_deg": [90.0, 90.0, 120.0]}, "primitive_vectors_A": [[8.1477, 0.0, 0.0], [-4.0738, 7.0561, 0.0], [0.0, 0.0, 4.4545]], "fractional_sites": [["K", 0.0, 0.0, 0.0], ["Au", 0.3333, 0.6667, 0.0], ["Au", 0.7969, 0.2031, 0.5], ["Au", 0.7969, 0.5938, 0.5], ["Au", 0.4062, 0.2031, 0.5], ["In", 0.5347, 0.4653, 0.0], ["In", 0.5347, 0.0693, 0.0], ["In", 0.9307, 0.4653, 0.0], ["In", 0.1961, 0.8039, 0.5], ["In", 0.1961, 0.3921, 0.5], ["In", 0.6079, 0.8039, 0.5]]}, "run_times": ["r²SCAN relaxation of the crystal, with a search for lower electronic states, in our DFT code (11 atoms): 104 s on 32 vCPUs (AMD EPYC).", "r²SCAN Fermi sheets at 295 K, with their orbits in a magnetic field, in our DFT code, in which at least one calculation stopped for want of memory: 128 s on 16 vCPUs (Intel Xeon).", "r²SCAN Fermi sheets at 295 K, with their orbits in a magnetic field, in our DFT code (11 atoms): 183 s on 16 vCPUs (Intel Xeon).", "r²SCAN Fermi sheets at 0 K, with their orbits in a magnetic field, in our DFT code, 2 runs (11 atoms): 61 to 182 s each on 16 vCPUs (Intel Xeon).", "PBEsol Fermi sheets at 295 K, with their orbits in a magnetic field, in our DFT code, in which at least one calculation stopped for want of memory: 38 s on 16 vCPUs (AMD EPYC).", "PBEsol Fermi sheets at 295 K, with their orbits in a magnetic field, in our DFT code (11 atoms): 63 s on 16 vCPUs (AMD EPYC 9755).", "LAK Fermi sheets at 295 K, with their orbits in a magnetic field, in our DFT code, in which at least one calculation stopped for want of memory: 463 s on 16 vCPUs (Intel Xeon).", "LAK Fermi sheets at 295 K, with their orbits in a magnetic field, in our DFT code (11 atoms): 46 s on 16 vCPUs (AMD EPYC).", "HSE06 Fermi sheets at 295 K, with their orbits in a magnetic field, in our DFT code, in which at least one calculation stopped for want of memory: 110 s on 16 vCPUs (AMD EPYC).", "HSE06 Fermi sheets at 295 K, with their orbits in a magnetic field, in our DFT code (11 atoms): 431 s on 16 vCPUs (Intel Xeon).", "r²SCAN with spin–orbit coupling Fermi sheets at 295 K, with their orbits in a magnetic field, in our DFT code, in which at least one calculation stopped for want of memory: 247 s on 16 vCPUs (AMD EPYC).", "r²SCAN with spin–orbit coupling Fermi sheets at 295 K, with their orbits in a magnetic field, in our DFT code (11 atoms): 373 s on 16 vCPUs (Intel Xeon).", "r²SCAN Fermi sheets at 295 K, for the sum over their triangles, in our DFT code (11 atoms): 645 s on 16 vCPUs (AMD EPYC).", "PBEsol Fermi sheets at 295 K, for the sum over their triangles, in our DFT code (11 atoms): 100 s on 16 vCPUs (AMD EPYC).", "LAK Fermi sheets at 295 K, for the sum over their triangles, in our DFT code (11 atoms): 588 s on 16 vCPUs (AMD EPYC).", "HSE06 Fermi sheets at 295 K, for the sum over their triangles, in our DFT code (11 atoms): 157 s on 16 vCPUs (AMD EPYC).", "r²SCAN with spin–orbit coupling Fermi sheets at 295 K, for the sum over their triangles, in our DFT code, in which at least one calculation stopped for want of memory: 224 s on 16 vCPUs (AMD EPYC).", "r²SCAN with spin–orbit coupling Fermi sheets at 295 K, for the sum over their triangles, in our DFT code (11 atoms): 348 s on 32 vCPUs (Intel Xeon)."]}